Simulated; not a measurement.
{"film": "Mo", "face": "Mo(110)", "precursor": "MoO2I2", "co_reactants": ["B2H6"], "about": "A calculated cycle of thermal atomic layer deposition (ALD), in growth on one face of the film itself, so it says nothing of nucleation on another material. Its values are calculated, and use a measurement only where they say so. The precursor and the process may never have been tried, and volatility wasn't calculated. * marks an adsorbed species, (g) a gas and (s) a solid. Formulas show which atoms are joined, and no multiple bonds.", "caveat": "In rev-vdW-DF2's tests of this slab with Cl, CO and an adatom, a finer k-mesh than the energies' moved an energy of adsorption by up to 0.03 eV (1.5%), a wider cell (where the site was the same) by 0.02 eV (0.8%), and more held layers by 0.02 eV (0.9%), where the percentages are of those energies' mean size.", "series": ["Thermal ALD on Mo(110) with B2H6, in which the metal's precursor changes", "Thermal ALD on Mo(110) from MoO2I2, in which the co-reactant changes", "Thermal ALD from MoO2I2 and B2H6, in which the film or its face changes"], "conditions": "MoO2I2 at 10 Pa for 2 s, then B2H6 at 100 Pa for 10 s, each followed by 5 s in vacuum. Single BH3 units are in equilibrium with larger molecules, which are taken to land as such units with no barrier.", "method": {"slab": "The slab was cut from the crystal at rev-vdW-DF2's lattice (a = 3.149 Å), and is 6.7 Å thick, with its lowest 50% of atoms held.", "dft": "Plane-wave PAW DFT in our DFT code. Each adsorbed fragment and each step was calculated alone on a slab about 11 to 14 Å wide. Learned potentials proposed poses and paths, and rev-vdW-DF2 gave the structures and the adsorbates' harmonic vibrations. r²SCAN+rVV10, optB88-vdW and RPBE are single points on those. optB88-vdW is close kin to rev-vdW-DF2, so their agreement shows little. RPBE has no dispersion, and can leave a molecule unbound on those structures, which acts as a false barrier to its landing, so its kinetics means little for bulky precursors.", "network": "The steps were listed by rule: the loss of each ligand, the scissions of small fragments, chosen transfers of H and of ligands, and the ways to volatile products. A step outside that list may be faster. A metal complex or silane that any of our cycles doses is taken only in the pose in which it lands, even where a step makes it on the face. Some have a form that is lower by 0.2 to about 2 eV, so such a step can be far too slow.", "rates": "Harmonic transition-state theory, on the adsorbates' own modes less a saddle's lowest, with those under 50 cm⁻¹ raised to that, and ideal gases with their full entropy. There's no tunnelling, and equivalent paths count once. Diffusion and a molecule's landing in its adsorbed state are assumed to have no barrier. An atom joins or leaves a solid, with no barrier, as a bare adatom. On a flat face a lone one usually lies well above the solid, so the last ligand may leave more easily at a real step or island. A metal atom can also do so with one of the face's O, as at a kink, and in a further run with one halogen. Either can give etching, which may or may not be real. Where DFT's layers of a compound film's own elements, or of Al or Zn, gather into islands, atoms also pass straight between those and the solids, which can speed etching as well as growth, though a step's values are a lone adatom's. Other atoms first have to leave theirs.", "simulation": "Our own mean-field rate equations, with 15 sites a nm² and nothing fitted to measurements, ran from the clean face for up to 100 cycles. Residues can go on building up for thousands, so even a growth that isn't marked as still changing may later fall, or stop. By-products never return, one with a metal, Si or B but no C or H leaves no faster than its vapour pressure in that functional allows (where it isn't also a reactant, and the calculated solids and 100 Pa of O2 can make it up; RPBE's is often many powers of ten above the others', and can give false etching), and the face keeps its structure. In a cycle, residues stay on top and block the face, and a solid that their chemical potentials favour is only noted. The precursor was also run by itself, on the steps that all its cycles on this face share, and once more with its metal's carbides, nitrides, oxides and phosphides free to grow and one atomic layer of the film within reach. Any carbon of its own can also become graphite, with no barrier, in a third such run, and in no other. In those three its own O, and its N except on a nitride, are crowded as its other fragments are. No other solid has a surface of its own, so the model can miss the growth of an oxide that ends a real window. The cycles ended sooner only where they repeated exactly, or were very slow to integrate. Any others are marked as still changing if their deposit varied by over 5% plus 0.005 atoms a nm² in the last 30, unless they swing. A swing's mean can depend on the time steps. Si or B that nothing takes up stays adsorbed, so its dose limits itself by assumption. Bare foreign adatoms that are under 1e-20 a site name no solid, unless the face also holds islands of them, or bare carbon chains. A gas whose solids weren't calculated is assumed to have another halide's vapour pressure: MoOI4 takes MoOBr4's. In rev-vdW-DF2 at 300 °C, 37 pairs of one metal's like chlorides, bromides and iodides, of which at least one was under 100 Pa, differed by a mean 0.8 powers of ten (6% of the free energy of vaporisation), and Mo's and Rh's fluorides by up to 4.", "crowding": "A fragment's binding weakens as in DFT's layers of it, or of one with the same two or more atoms other than H, and steeply beyond the densest, which a small cell can make too sharp for a large ligand. Any other, and NH3, is raised by the layer's spreading pressure times its van der Waals footprint, and if it's volatile by at most its binding. Any attraction in DFT's layers is left out, unless single atoms gather into islands. A gas with a calculated vapour pressure counts as volatile above 1e-4 Pa, a sharp switch that can itself start or stop the growth. Only this cycle's own layers lend their curves, so another cycle on this face may crowd the same fragment differently. A molecule that may lie on top of the layer takes almost no room, so one that evaporates slowly can pile up past a layer. A metal complex's saddle is raised as its reactants are, and any other by the mean of its two sides. There are no hydrogen bonds between unlike species, so NH3 and H2O are hindered too much. In 5678 of our rev-vdW-DF2 calculations of a fragment or a saddle in a layer of another, made after this rule was chosen, the mean rise was 0.52 eV, and 0.80 eV by this rule, whose mean error was 0.50 eV (77% of the rises' mean size). 40% of those layers were of O, CO, Cl or F, and 75% on pure metals. A full layer can jam, since a step's products need their whole size in it, which can give a false lack of growth. Growth can be very sensitive to those sizes: making one residue 7% smaller cut one cycle's a hundredfold, and giving fragments that differ only in H their own sizes, in place of one, moved some onsets by over 200 K, in several functionals alike. The model also assumes that H crowds only H, that bare metal atoms crowd only each other, that a co-reactant's own O, N, halogen, Si, B, Al or Zn species crowd only each other (but for O beside a halide or oxide precursor), and that all the rest crowd each other. In DFT's layers those groups do crowd each other. The assumption stands in for a real layer's defects and for reactions on top of it, so the groups' amounts can add up to more than a real face holds. One further run has a single group. B with one or two H or halogens and no layer of its own is assumed to be crowded as B is, since by its footprint a full layer of B could never leave."}, "checks_against_measurements": ["This model missed our pass mark against published processes (70% of each outcome right, and temperatures within 50 K, better than guessing their median and 75% in order). So did an earlier version, whose cases guided its changes. It ran at its own doses, on flat faces, and is fitted to no case, but wasn't built blind to any. Growth counted, self-limited or not, at any temperature that the paper tried, unless one foreign solid stayed favoured. The figures are rev-vdW-DF2's. Its new cases are too few for a pass. Of 6 processes that grew the metal, it grew it in 3, but all of those are just old cases with one more dose. In 6 that grew an oxide or a nitride, it grew no metal, but nothing else either. For 7 precursors, its temperatures of decomposition were a mean 219 K from the published ones (42% of the absolute temperature; +162 K with its sign), or 120 K (23%; +40 K) if their carbon can become graphite, against 85 K for guessing their median. Many of the published ones are only upper bounds, and one is disputed. On the old cases, which are no test of the changes, it grew the metal in 19 of the 24 that did (RPBE in 4, and rev-vdW-DF2 in 2 if every adsorbate crowds every other), and wrongly in 3 of the 11 that didn't. It was off by 78 K (16%; +58 K) in 18 lowest reported temperatures of growth, against 47 K for guessing, and by 267 K (50%; +255 K) in 8 of decomposition, or 126 K (24%; +37 K) with graphite, against 86 K. Temperatures outside 50 to 650 °C count as those ends, and without graphite 9 of the 15 precursors didn't decompose below 650 °C. Most of the processes that grew the metal burn the ligands of Ru, Rh or Ir, and none confirms the model's growth from a chloride, or of a silicide or an aluminide.", "Against the tabulated enthalpies of 26 whole reactions of 12 precursors (halides, carbonyls and RuO₄), for each molecule of precursor, the mean absolute error was 1.57 eV (47% of the mean size) in rev-vdW-DF2, 1.59 (47%) in r²SCAN+rVV10, 1.94 (57%) in optB88-vdW and 1.76 (52%) in RPBE. Every one was too far uphill in every method, so the methods' spread doesn't show this error. VASP repeated three of them in all but RPBE, and was a further 0.05 to 0.36 eV uphill (2% to 13% of the error). In rev-vdW-DF2, 93 differences between them of over 0.3 eV (5.1 on average) were 15% off, and 95% had the right sign. So rev-vdW-DF2 missed our pass mark (0.5 eV and 15%). For 3 that burn two precursors' ligands, the mean absolute error was 5.53 eV (8.9% of the mean size) in rev-vdW-DF2, 4.46 (7.1%) in r²SCAN+rVV10, 5.67 (9.1%) in optB88-vdW and 4.88 (7.8%) in RPBE. So rev-vdW-DF2 missed our pass mark (the same).", "Against 15 barriers of small molecules on Ru, Rh, Ir and NiAl, derived from measurements (three are those of functionals that match molecular beams, one of them RPBE), the mean absolute error was 0.41 eV (46% of the mean size) in rev-vdW-DF2, 0.50 (55%) in r²SCAN+rVV10, 0.35 (39%) in optB88-vdW and 0.16 (18%) in RPBE. On average rev-vdW-DF2 put the 7 from the gas 0.56 eV (77%) too low, the 5 splittings on the surface 0.29 eV (31%) too low and the 3 recombinations 0.28 eV (22%) too high. In rev-vdW-DF2, 29 differences between them of over 0.2 eV (0.87 on average) were 58% off, and 86% had the right sign. So rev-vdW-DF2 missed our pass mark (0.2 eV and 25%, with differences under 50% off and 85% right in sign). RPBE met it. Trends between faces are barely tested. No measured case had a halogen, a precursor or a large ligand, or was on Mo or a silicide.", "Against 9 binding energies of H, O and small molecules on Ru, Rh and Ir, derived from measurements, the mean absolute error was 0.33 eV (29% of the mean size) in rev-vdW-DF2, 0.49 (43%) in r²SCAN+rVV10, 0.33 (29%) in optB88-vdW and 0.29 (25%) in RPBE. In rev-vdW-DF2, all of them were too strong. RPBE's error is mostly that of NH₃ and two alkanes, which it binds too weakly or not at all. In rev-vdW-DF2, 7 differences between them of over 0.2 eV (0.61 on average) were 25% off, and 100% had the right sign. So rev-vdW-DF2 missed our pass mark (0.2 eV and 25%, with differences under 50% off and 85% right in sign). Trends between faces are barely tested. No measured case had a halogen, a precursor or a large ligand, or was on Mo or a compound."], "this_network": {"fragments": 40, "steps": {"with a saddle": 42, "with no saddle on their lowest proposed path": 7, "with an estimated top": 2, "dropped, since a fragment of theirs falls apart by itself": 7, "left out for want of a value": 4}, "layers": 6, "left_out": ["MoI* + H* → Mo* + HI*", "BH3* + I* → BH2* + HI*", "BI* + H* → HI* + B*", "BHI2* → BI2* + H*"]}, "how_steps_are_given": "Each functional's list is the reaction energy and the barrier (electronic, in eV), and log10 of the rate constant per second at 200, 300 and 400 °C. All are for the bare face, and count from reactants that lie apart, so crowding changes them. A rate is the constant times each reactant's coverage, and a landing's is for one site at its dose's pressure. The bonds and the prefactor are rev-vdW-DF2's, and the prefactor goes with the electronic barrier at 300 °C. The lists of fastest steps rank only scissions, chosen transfers and desorption, and not additions or most other reverse steps, which may be faster.", "cycle": {"simulation": "rev-vdW-DF2's at 400 °C", "outcome": "no growth of Mo, with solid B favoured", "route": "A closed route for one unit of film, which doesn't run at any useful rate. It's pieced together from the commonest steps in any of that simulation's cycles, with a preference for taking up a co-reactant and for ordinary by-products.", "net": {"reaction": "MoO2I2(g) + 4 BH3(g) → Mo(s) + 2 BH2OH(g) + 2 BH2I(g) + H2(g)", "electronic energy, and free energy at 200, 300 and 400 °C with each gas at 1 bar, in eV": {"rev-vdW-DF2": [-3.71, -3.48, -3.48, -3.47], "r²SCAN+rVV10": [-3.81, -3.59, -3.59, -3.58], "optB88-vdW": [-3.38, -3.15, -3.15, -3.14], "RPBE": [-3.11, -2.89, -2.88, -2.88]}, "agreement": "The functionals agree on the sign at 300 °C, where they differ by up to 0.71 eV, or 22% of its mean size.", "by_other_methods": {"about": "Enthalpy at 298 K, partly from measurement. The gases and the solid's free atoms are in each method, in Gaussians, with rev-vdW-DF2's vibrations. The atoms condense by their elements' measured enthalpies of sublimation (CRC Handbook, 2000), and a compound forms from its elements in rev-vdW-DF2. It has no spin–orbit coupling, whose lowering of a heavy atom would put deposition further downhill. No rate or simulation uses it. Against the tabulated enthalpies of 12 reductions of gaseous halides and oxides by H₂, the mean absolute error was 0.46 eV (20% of the mean size) in ωB97M-V, 0.55 (23%) in ωB97M(2) and 0.35 (15%) in CCSD(T). So ωB97M-V missed our pass mark (0.5 eV and 15%). On the 26 reactions by which the slabs' methods were checked, the mean absolute error was 0.72 eV (21% of the mean size) in ωB97M-V, 0.85 (25%) in ωB97M(2) and 0.32 (9.4%) in CCSD(T). On the 3 that burn ligands, the mean absolute error was 1.68 eV (2.7% of the mean size) in ωB97M-V, 1.68 (2.7%) in ωB97M(2) and 0.32 (2.1%) in CCSD(T) (on the 1 that gave a value). No scored case had Rh or Ir.", "enthalpy_at_25_°C_eV": {"CCSD(T)": -4.56, "ωB97M-V": -5.2, "ωB97M(2)": -4.03}}}, "doses": [{"dose": "MoO2I2", "sum": "MoO2I2(g) + 2 B* → Mo(s) + 2 BI* + 2 O*", "steps": [{"step": "MoO2I2(g) → MoO2I2*", "rev-vdW-DF2": [-6.28, 0.0, 3.6, 3.6, 3.5], "r²SCAN+rVV10": [-7.0, 0.0, 3.6, 3.6, 3.5], "optB88-vdW": [-6.14, 0.0, 3.6, 3.6, 3.5], "RPBE": [-4.01, 0.0, 3.6, 3.6, 3.5]}, {"step": "MoO2I2* → MoO2I* + I*", "rev-vdW-DF2": [-0.36, 0.35, 9.0, 9.6, 10.1], "r²SCAN+rVV10": [-0.3, 0.39, 8.6, 9.3, 9.8], "optB88-vdW": [-0.38, 0.29, 9.6, 10.2, 10.5], "RPBE": [-0.38, 0.33, 9.2, 9.8, 10.3], "bonds_at_the_saddle": "Mo–I 3.85 Å", "log10_prefactor": 12.7}, {"step": "MoO2I* → MoO2* + I*", "rev-vdW-DF2": [-0.18, 0.1, 11.1, 11.3, 11.4], "r²SCAN+rVV10": [-0.19, 0.12, 10.9, 11.1, 11.3], "optB88-vdW": [-0.18, 0.08, 11.4, 11.5, 11.6], "RPBE": [-0.21, 0.06, 11.5, 11.6, 11.7], "bonds_at_the_saddle": "Mo–I 4.12 Å", "log10_prefactor": 12.2}, {"step": "MoO2* → MoO* + O*", "rev-vdW-DF2": [0.02, 10.8, 11.1, 11.3], "r²SCAN+rVV10": [-0.01, 10.8, 11.1, 11.3], "optB88-vdW": [-0.01, 0.15, 11.0, 11.3, 11.5], "RPBE": [-0.07, 0.07, 11.8, 11.9, 12.0], "bonds_at_the_saddle": "Mo–O 3.15 Å", "log10_prefactor": 12.6}, {"step": "MoO* → Mo(s) + O*, as at a kink, with no saddle by assumption", "reaction_energy_eV": {"rev-vdW-DF2": -1.58, "r²SCAN+rVV10": -1.63, "optB88-vdW": -1.51, "RPBE": -1.52}}, {"step": "B* + I* → BI*", "times": "2", "note": "Its lowest proposed path had no saddle. Any further barrier is the height of a pose on that path over the lowest one.", "rev-vdW-DF2": [0.98, 0.98, 2.9, 4.8, 6.2], "r²SCAN+rVV10": [1.1, 1.1, 1.6, 3.8, 5.3], "optB88-vdW": [0.96, 0.96, 3.1, 5.0, 6.3], "RPBE": [0.85, 0.85, 4.3, 5.9, 7.1], "log10_prefactor": 13.4}]}, {"dose": "B2H6", "sum": "4 BH3(g) + 2 BI* + 2 O* → 2 BH2OH(g) + 2 BH2I(g) + H2(g) + 2 B*", "steps": [{"step": "BH3(g) → BH3*", "times": "4", "rev-vdW-DF2": [-2.97, 0.0, 0.8, 2.4, 3.6], "r²SCAN+rVV10": [-3.18, 0.0, 0.1, 1.9, 3.2], "optB88-vdW": [-2.81, 0.0, 1.4, 2.9, 4.0], "RPBE": [-2.44, 0.0, 1.3, 2.9, 4.0]}, {"step": "BI* → B* + I*", "times": "2", "note": "Its lowest proposed path had no saddle. Any further barrier is the height of a pose on that path over the lowest one.", "rev-vdW-DF2": [-0.98, 0.0, 13.0, 13.1, 13.1], "r²SCAN+rVV10": [-1.1, 0.0, 13.0, 13.1, 13.1], "optB88-vdW": [-0.96, 0.0, 13.0, 13.1, 13.1], "RPBE": [-0.85, 0.0, 13.0, 13.1, 13.1], "log10_prefactor": 13.1}, {"step": "BH3* → BH2* + H*", "times": "4", "rev-vdW-DF2": [-0.2, 0.4, 10.1, 10.7, 11.2], "r²SCAN+rVV10": [-0.29, 0.36, 10.5, 11.1, 11.5], "optB88-vdW": [0.42, 9.8, 10.5, 11.0], "RPBE": [-0.19, 0.35, 10.6, 11.1, 11.5], "bonds_at_the_saddle": "B–H 1.78 Å", "log10_prefactor": 14.2}, {"step": "BH2* + I* → BH2I(g)", "times": "2", "note": "No minimum was found for BH2I*, whose pieces stand for it.", "rev-vdW-DF2": [4.41, 4.41, -30.0, -21.9, -16.2], "r²SCAN+rVV10": [4.81, 4.81, -34.3, -25.4, -19.2], "optB88-vdW": [4.26, 4.26, -28.4, -20.5, -15.1], "RPBE": [3.5, 3.5, -20.2, -13.8, -9.3], "log10_prefactor": 16.9}, {"step": "H* + O* → OH*", "times": "2", "rev-vdW-DF2": [1.12, 1.76, -4.9, -1.6, 0.7], "r²SCAN+rVV10": [1.17, 1.86, -5.9, -2.5, 0.0], "optB88-vdW": [1.12, 1.82, -5.4, -2.1, 0.3], "RPBE": [1.11, 1.74, -4.6, -1.4, 0.8], "bonds_at_the_saddle": "O–H 1.16 Å", "log10_prefactor": 13.9}, {"step": "BH2* + OH* → BH2OH*", "times": "2", "rev-vdW-DF2": [0.26, 0.98, 2.0, 3.9, 5.2], "r²SCAN+rVV10": [0.38, 1.11, 0.6, 2.7, 4.2], "optB88-vdW": [0.27, 0.95, 2.4, 4.2, 5.5], "RPBE": [0.16, 0.92, 2.6, 4.4, 5.6], "bonds_at_the_saddle": "B–O 2.12 Å", "log10_prefactor": 12.5}, {"step": "BH2OH* → BH2OH(g)", "times": "2", "rev-vdW-DF2": [2.17, 2.17, -5.3, -1.3, 1.5], "r²SCAN+rVV10": [2.42, 2.42, -7.9, -3.5, -0.4], "optB88-vdW": [2.05, 2.05, -3.9, -0.2, 2.4], "RPBE": [1.47, 1.47, 2.2, 4.9, 6.7], "log10_prefactor": 17.8}, {"step": "2 H* → H2*, with no saddle by assumption", "note": "Many starts of H2* fell apart as they relaxed on the learned potential PET-MAD, so the simulation lets it split and rejoin with no saddle, beside any path that has one. DFT didn't test that.", "reaction_energy_eV": {"rev-vdW-DF2": 1.01, "r²SCAN+rVV10": 1.13, "optB88-vdW": 0.99, "RPBE": 0.95}}, {"step": "H2* → H2(g)", "rev-vdW-DF2": [0.4, 0.4, 10.5, 11.1, 11.6], "r²SCAN+rVV10": [0.49, 0.49, 9.5, 10.3, 10.9], "optB88-vdW": [0.35, 0.35, 11.0, 11.6, 11.9], "RPBE": [0.21, 0.21, 12.6, 12.8, 13.0], "log10_prefactor": 14.7}]}]}, "competing_reactions": {"fastest_steps_of_each_reactant_and_ligand": {"MoO2I2*": [{"step": "MoO2I2* → MoO2* + 2 I*, with no saddle by assumption", "note": "Many starts of MoO2I2* fell apart as they relaxed on the learned potential PET-MAD, so the simulation lets it split and rejoin with no saddle, beside any path that has one. DFT didn't test that.", "reaction_energy_eV": {"rev-vdW-DF2": -0.54, "r²SCAN+rVV10": -0.49, "optB88-vdW": -0.56, "RPBE": -0.6}}, {"step": "MoO2I2* → MoO2I* + I*", "values": "as above"}, {"step": "MoO2I2* → MoOI2* + O*", "rev-vdW-DF2": [-0.27, 0.42, 8.5, 9.2, 9.8], "r²SCAN+rVV10": [-0.24, 0.45, 8.2, 9.0, 9.6], "optB88-vdW": [-0.32, 0.4, 8.7, 9.4, 10.0], "RPBE": [-0.33, 0.38, 8.9, 9.6, 10.1], "bonds_at_the_saddle": "Mo–O 2.69 Å", "log10_prefactor": 12.9}, {"step": "MoO2I2* → MoO2I2(g)", "rev-vdW-DF2": [6.28, 6.28, -47.5, -35.9, -27.9], "r²SCAN+rVV10": [7.0, 7.0, -55.2, -42.3, -33.3], "optB88-vdW": [6.14, 6.14, -46.0, -34.7, -26.9], "RPBE": [4.01, 4.01, -23.3, -16.0, -10.9], "log10_prefactor": 19.3}], "BH3*": [{"step": "BH3* → BH2* + H*", "values": "as above"}, {"step": "BH3* → BH3(g)", "rev-vdW-DF2": [2.97, 2.97, -14.5, -9.0, -5.2], "r²SCAN+rVV10": [3.18, 3.18, -16.7, -10.9, -6.8], "optB88-vdW": [2.81, 2.81, -12.8, -7.6, -4.0], "RPBE": [2.44, 2.44, -8.8, -4.4, -1.3], "log10_prefactor": 17.1}]}, "the_precursor_alone": {"about": "One dose and purge of the precursor on the clean face at 400 °C, in rev-vdW-DF2's simulation.", "gases_given_off_less_taken_up_per_nm2": {"MoO2I2(g)": -11, "MoOI3(g)": 7.0, "I2(g)": 0.067, "MoOI2(g)": 0.014}, "left_on_each_nm2": {"O*": 14}, "doubt": "For its gases to leave at 400 °C, the model's crowding has to weaken their binding: MoOI3's by at least 4.2 eV. On a real face they may stay, or react in another way.", "one_of_its_routes": "MoO2I2(g) → 1/3 Mo(s) + 2/3 MoOI3(g) + 4/3 O*", "steps": [{"step": "MoO2I2(g) → MoO2I2*", "values": "as above"}, {"step": "MoO2I2* → MoOI2* + O*", "times": "2/3", "values": "as above"}, {"step": "MoO2I2* → MoO2* + 2 I*, with no saddle by assumption", "times": "1/3", "values": "as above"}, {"step": "MoOI2* + I* → MoOI3*", "times": "2/3", "rev-vdW-DF2": [0.24, 0.45, 7.8, 8.6, 9.2], "r²SCAN+rVV10": [0.24, 0.51, 7.1, 8.1, 8.7], "optB88-vdW": [0.25, 0.44, 7.9, 8.7, 9.3], "RPBE": [0.32, 0.48, 7.4, 8.3, 9.0], "bonds_at_the_saddle": "Mo–I 3.12 Å", "log10_prefactor": 12.5}, {"step": "MoOI3* → MoOI3(g)", "times": "2/3", "rev-vdW-DF2": [6.97, 6.97, -54.2, -41.4, -32.4], "r²SCAN+rVV10": [7.53, 7.53, -60.1, -46.3, -36.6], "optB88-vdW": [6.79, 6.79, -52.3, -39.8, -31.1], "RPBE": [4.58, 4.58, -28.7, -20.4, -14.5], "log10_prefactor": 19.9}, {"step": "MoO2* → MoO* + O*", "times": "1/3", "values": "as above"}, {"step": "MoO* → Mo(s) + O*, as at a kink, with no saddle by assumption", "times": "1/3", "values": "as above"}]}, "by_thermodynamics": {"about": "Each reactant's most favourable overall reaction by itself or with the film, whatever its rate, among the calculated solids and this network's gases, by rev-vdW-DF2's free energy at 300 °C.", "MoO2I2": {"reaction": "Mo(s) + MoO2I2(g) → MoI2(s) + MoO2(s)", "electronic energy, and free energy at 200, 300 and 400 °C with each gas at 1 bar, in eV": {"rev-vdW-DF2": [-2.69, -1.48, -1.24, -1.01], "r²SCAN+rVV10": [-3.13, -1.92, -1.68, -1.45], "optB88-vdW": [-2.95, -1.74, -1.5, -1.27], "RPBE": [-0.73, 0.47, 0.71, 0.95]}, "agreement": "The functionals disagree on the sign at 300 °C, where they differ by up to 2.39 eV, or 186% of its mean size."}, "B2H6": {"reaction": "2 Mo(s) + B2H6(g) → 2 MoB(s) + 3 H2(g)", "electronic energy, and free energy at 200, 300 and 400 °C with each gas at 1 bar, in eV": {"rev-vdW-DF2": [-2.15, -3.48, -3.68, -3.89], "r²SCAN+rVV10": [-2.09, -3.41, -3.61, -3.82], "optB88-vdW": [-1.77, -3.1, -3.3, -3.51], "RPBE": [-1.76, -3.09, -3.29, -3.5]}, "agreement": "The functionals agree on the sign at 300 °C, where they differ by up to 0.39 eV, or 11% of its mean size."}}, "decomposition_in_the_gas": {"method": "Single points in Gaussian bases in our DFT code, on PBE0-D3(BJ) structures, for the single steps that a search with the learned potential OrbMol-v2 found likeliest. Saddles have transition-state theory's rates, and bonds that break without one a ceiling, from rejoining at every collision. The rates are for 10 Pa of the vapour in 100 Pa of N2, and are forward ones alone, so less is lost where the products rejoin. Surfaces, chains and routes of several steps aren't counted, and can be far faster. Against 5 measured rates of silanes' and aluminium alkyls' eliminations at high pressure, the rates were off by a mean factor of 18.1 in ωB97M-V, 19.8 in PBE0-D3(BJ) and 86.0 in r²SCAN-D4. As free-energy barriers, in ωB97M-V, 8 differences between them of over 0.2 eV (0.68 on average) were 29% off, and 100% had the right sign. So ωB97M-V missed our pass mark (tenfold, with differences under 50% off and 85% right in sign). No transition metal's rate was checked, nor the slowing at low pressure. These rates aren't in the simulation.", "MoO2I2": {"fastest_at_400_°C": "MoO2I2 → MoO2I + I", "log10 of a ceiling on the calculated channels' forward rate per second at 200, 300 and 400 °C": {"ωB97M-V": [-12.8, -8.4, -5.3], "PBE0-D3(BJ)": [-15.4, -10.5, -7.0], "r²SCAN-D4": [-16.6, -11.4, -7.8], "ωB97M(2)": [-16.1, -11.0, -7.5], "CCSD(T)": [-15.3, -10.3, -6.9]}}, "B2H6": {"fastest_at_400_°C": "BH3 → BH + H2", "doubts": ["These are the rates of the route through single BH3 alone, and neither the vapour's rate nor a ceiling on it: at 300 °C it's mostly oligomers, which may decompose far faster by themselves.", "The splitting of B2H6 isn't counted as decomposition. In ωB97M-V, under 0.1% of the formula units in 10 Pa are single BH3 at 100 °C, and 12.3% at 400 °C. The total lacks their reactions with each other, and the oligomers' own channels."], "log10 of the calculated channels' forward rate per second at 200, 300 and 400 °C": {"ωB97M-V": [-31.9, -23.5, -17.6], "PBE0-D3(BJ)": [-34.6, -25.7, -19.4], "r²SCAN-D4": [-33.9, -25.1, -19.0], "ωB97M(2)": [-32.9, -24.3, -18.2], "CCSD(T)": [-30.6, -22.4, -16.6]}}}}, "simulated_growth": {"about": "Simulated every 25 °C. Growth is the metal's atoms a nm² in the last cycle, and counts from 0.15. It's unlimited, as in chemical vapour deposition, if it's over 30 or if a dose of the precursor by itself still deposits over a quarter as much after 200 to 1,900 s of it, on the shared steps, which lack any traps or routes that this cycle's add. That deposit may then still be changing, by tenfold or more. What one reactant deposits otherwise is named at about that share, and etching is a net loss of the metal. Such rates assume an endless supply of gas. Self-limited growth needn't be saturated, since the cycle may clear the residues that stop a reactant by itself. A window is where growth is self-limited, the metal's share of the deposit is within 9 at.% of the film's, the precursor doesn't go on depositing with its residues, and no foreign solid is named. One is named only if it's favoured at the end of every dose (in unlimited growth, of the precursor's), among the elements and the incomplete set of compounds, nearly all binary, that were calculated. The face also has to hold over one atom a nm² of each of its foreign elements, even if only in whole ligands, so a solid may be favoured within a window too. Of several, the one that gains most for each of its atoms is named, though another may be more stable. All four functionals put every checked deposition from a halide, a carbonyl or RuO4 too far uphill, by about half of its enthalpy's mean size, so a lack of growth, or etching, may be false even where they agree.", "doubt": "In rev-vdW-DF2 MoO2I2's dose is over 10,000 times its vapour pressure at 50 to 75 °C, so it would probably just condense there. The model doesn't let it, so any growth there may be false. Near or below the simulated amounts of O*, DFT's layers rebuild the face or react, so their saturation is unsure, and a real face may go on reacting.", "rev-vdW-DF2": {"outcomes": {"50 to 200 °C": "no growth of Mo, with solid B6O favoured", "225 to 650 °C": "no growth of Mo, with solid B favoured"}, "°C": [100, 150, 200, 250, 300, 350, 400], "Mo in a cycle": [0, 0.0054, 0.0078, 0, 0, 0, 0], "Mo from the precursor alone": [0, 0, 0, 0, 0.0086, 0, 0], "still_changing_in_the_last_cycle": "200 °C", "at_400_°C_where_the_cycles_give_no_growth": {"left_on_each_nm2": {"B*": 25, "O*": 14}}}, "r²SCAN+rVV10": {"outcomes": {"50 °C": "no growth of Mo, with solid B2O3 favoured", "75 to 225 °C": "no growth of Mo, with solid B6O favoured", "250 to 650 °C": "no growth of Mo, with solid B favoured"}, "°C": [100, 150, 200, 250, 300, 350, 400], "Mo in a cycle": [0, 0, 0.011, 0, 0, 0, 0], "Mo from the precursor alone": [0, 0, 0, 0.027, 0, 0, 0], "still_changing_in_the_last_cycle": "225 °C", "at_400_°C_where_the_cycles_give_no_growth": {"left_on_each_nm2": {"B*": 24, "O*": 14, "BI*": 0.82}, "most_limiting_step": "The face is still slowly filling with O, of which the doses remove less than they bring."}}, "optB88-vdW": {"outcomes": {"50 to 175 °C": "no growth of Mo, with solid B6O favoured", "200 to 650 °C": "no growth of Mo, with solid B favoured"}, "°C": [100, 150, 200, 250, 300, 350, 400], "Mo in a cycle": [0, 0.011, 0, 0, 0, 0, 0], "Mo from the precursor alone": [0, 0, 0.012, 0.025, 0, 0, 0], "still_changing_in_the_last_cycle": "175 °C", "at_400_°C_where_the_cycles_give_no_growth": {"left_on_each_nm2": {"B*": 24, "O*": 14}, "most_limiting_step": "The face is still slowly filling with O, of which the doses remove less than they bring."}}, "RPBE": {"outcomes": {"50 to 75 °C": "no growth of Mo, with solid MoB2 favoured", "100 to 125 °C": "no growth of Mo, with solid B6O favoured", "150 to 650 °C": "no growth of Mo, with solid B favoured"}, "°C": [100, 150, 200, 250, 300, 350, 400], "Mo in a cycle": [0, 0, 0, 0, 0, 0, 0], "Mo from the precursor alone": [0, 0, 0, 0, 0, 0, 0], "at_400_°C_where_the_cycles_give_no_growth": {"left_on_each_nm2": {"B*": 24, "O*": 14}}}, "rev-vdW-DF2, if every adsorbate crowds every other": {"50 to 450 °C": "no growth of Mo, with solid B2O3 favoured", "475 to 650 °C": "no growth of Mo, with solid MoB2 favoured"}, "rev-vdW-DF2, if a metal atom can join or leave the film with one halogen, as at a kink": {"50 to 200 °C": "no growth of Mo, with solid B6O favoured", "225 to 650 °C": "no growth of Mo, with solid B favoured"}}, "one_simulated_cycle": {"about": "Cycle 100 of rev-vdW-DF2's simulation at 400 °C, on each nm². Only the largest amounts are given.", "doses": [{"dose": "MoO2I2", "gases_given_off_less_taken_up": {}, "left_after_its_purge": {"B*": 25, "O*": 14}}, {"dose": "B2H6", "gases_given_off_less_taken_up": {}, "left_after_its_purge": {"B*": 25, "O*": 14}}]}, "simulated_window_up_to_400_°C": {"rev-vdW-DF2": "none", "r²SCAN+rVV10": "none", "optB88-vdW": "none", "RPBE": "none", "agreement": "No functional has one.", "rev-vdW-DF2, if every adsorbate crowds every other": "none", "rev-vdW-DF2, if the steps whose tops weren't found have no barrier": "none", "rev-vdW-DF2, if a metal atom can join or leave the film with one halogen, as at a kink": "none"}}